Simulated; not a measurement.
{"formula": "Fe3RhPt6", "space_group": "P2_1/m", "property": "relaxed structure and formation energy", "method": {"name": "r²SCAN", "program": "our DFT code", "known_error": "On magnetic metals in our tests, it missed measured formation enthalpies by 0.08 eV per atom and volumes by 2% on average. Its competing phases and elements may have used any of our builds. Put on one zero, their energies agreed within 0.13 meV per atom in nine of ten, but about one magnetic run in fifty ended in another state."}, "notes": ["A learned potential took the relaxation's first steps, and DFT finished it. No distortion of lower symmetry was looked for, except any that an order of spins or orbitals brings, so the crystal may be unstable against one.", "The values with spin–orbit coupling rest on a further run, with no atom moved and the spins started along c. All the others leave it out. In our tests on six compounds, our DFT code and VASP differed by 0.01 eV per atom on average in the coupling's effect on the formation energy.", "The hull is built from a list of measured and predicted phases of these elements, in the same method. Most of those were relaxed by a learned potential and then loosely by DFT, which in a few left the potential's cell as it was.", "In our tests the cohesive energies of 22 transition metals missed by 0.4 eV per atom on average, and a compound carries its elements' errors in proportion.", "The states at the Fermi level are averaged over about 0.1 eV.", "A label such as Fe1 counts that element's sites, in the structure's order.", "The formation energy is relative to ferromagnetic bcc Fe, fcc Rh and fcc Pt.", "Our list of phases has no other structure of this formula, so none was compared.", "r²SCAN puts the magnetic metals Cr, Fe and Co too low in energy beside many of their compounds, so one that has been made can seem unstable, most of all where that element is among its competing phases. In our tests, the formation energies of CoSb, Co₂P, Zr₂Co, HfCo₂, FeGe, FeSi and Cr₃Si lay about 0.1 to 0.2 eV per atom above measured ones, but those of Pt's alloys with Cr or Fe (CrPt₃, FePt, FePt₃ and Fe₃Pt) lay about as far below.", "The magnetic orders were compared without spin–orbit coupling, which is strong on Rh, and can change which is lowest.", "r²SCAN can give a metal moments that are too large, or that the real one lacks, and can choose the wrong order."], "structure": {"cell": {"a": 7.257, "b": 4.422, "c": 9.523, "beta": 109.21}, "sites": [["Fe", "2e", 0.0966, 0.25, 0.2379], ["Fe", "2e", 0.2943, 0.25, 0.0304], ["Fe", "2e", 0.6986, 0.25, 0.6298], ["Rh", "2e", 0.9012, 0.25, 0.4336], ["Pt", "2e", 0.0924, 0.25, 0.7311], ["Pt", "2e", 0.3, 0.25, 0.5319], ["Pt", "2e", 0.4871, 0.25, 0.3265], ["Pt", "2e", 0.5017, 0.25, 0.8364], ["Pt", "2e", 0.7037, 0.25, 0.1344], ["Pt", "2e", 0.8972, 0.25, 0.9295]], "relaxed_in": "r²SCAN", "before_relaxation": {"source": "a calculated one from the Alexandria database", "space_group": "P2_1/m", "cell": {"a": 7.286, "b": 4.46, "c": 9.527, "beta": 108.85}, "sites": [["Fe", "2e", 0.1006, 0.25, 0.2357], ["Fe", "2e", 0.2933, 0.25, 0.033], ["Fe", "2e", 0.6995, 0.25, 0.6312], ["Rh", "2e", 0.8996, 0.25, 0.4327], ["Pt", "2e", 0.0935, 0.25, 0.7317], ["Pt", "2e", 0.2999, 0.25, 0.5317], ["Pt", "2e", 0.4897, 0.25, 0.3288], ["Pt", "2e", 0.5027, 0.25, 0.8373], ["Pt", "2e", 0.7051, 0.25, 0.1343], ["Pt", "2e", 0.8986, 0.25, 0.9296]]}}, "values": {"formation_energy_eV_per_atom": -0.233, "energy_above_hull_meV_per_atom": 62, "cohesive_energy_eV_per_atom": 5.58, "band_gap_eV": 0.0, "states_at_fermi_level_per_eV_per_atom": 0.65, "unenhanced_sommerfeld_coefficient_mJ_per_K2_per_mol_of_atoms": 1.53, "density_g_per_cm3": 16.58, "volume_Å3_per_atom": 14.43, "magnetic_order": "ferromagnetic", "kind_of_order_is_decided_in_this_method": true, "net_moment_μB_per_formula_unit": 13.47, "formation_energy_with_spin_orbit_eV_per_atom": -0.218, "band_gap_with_spin_orbit_eV": 0.0, "states_at_fermi_level_with_spin_orbit_per_eV_per_atom": 0.66, "dimensions_of_bonding": 3, "is_polar": false, "nearest_neighbours_Å": {"Fe–Pt": 2.67, "Fe–Rh": 2.69, "Pt–Pt": 2.71}, "neighbours": {"Fe1": "8 Pt at 2.67 to 2.81 Å, 1 Rh at 2.69 Å and 3 Fe (2 at 2.73 and 1 at 2.80 Å) [anticuboctahedron]", "Fe2": "11 Pt at 2.70 to 2.81 Å and 1 Fe at 2.80 Å [anticuboctahedron]", "Fe3": "9 Pt at 2.69 to 2.79 Å, 2 Fe at 2.73 Å and 1 Rh at 2.73 Å [anticuboctahedron]", "Rh": "2 Fe at 2.69 and 2.73 Å, 2 Rh at 2.71 Å and 8 Pt at 2.71 to 2.84 Å [anticuboctahedron]", "Pt1 and Pt2": "4 Fe at 2.67 to 2.74 Å, 5 Pt at 2.71 to 2.81 Å and 3 Rh at 2.71 to 2.73 Å [anticuboctahedron]", "Pt3": "5 Fe at 2.68 to 2.79 Å, 6 Pt (3 at 2.72 and 3 at 2.78 Å) and 1 Rh at 2.84 Å [anticuboctahedron]", "Pt4": "8 Pt at 2.71 to 2.81 Å and 4 Fe (2 at 2.73, 1 at 2.74 and 1 at 2.79 Å) [anticuboctahedron]", "Pt5": "4 Fe (1 at 2.69, 2 at 2.71 and 1 at 2.81 Å), 7 Pt (5 at 2.73, 1 at 2.75 and 1 at 2.78 Å) and 1 Rh at 2.74 Å [anticuboctahedron]", "Pt6": "7 Fe at 2.70 to 2.81 Å and 5 Pt (2 at 2.71, 1 at 2.75 and 2 at 2.76 Å) [anticuboctahedron]"}, "lowest_mixture_of_other_formulas": [{"formula": "FePt3", "space_group": "Pm-3m", "share_of_atoms": 0.4, "formation_energy_eV_per_atom": -0.297, "structure_is_from": "the Materials Project"}, {"formula": "FeRhPt2", "space_group": "P4/mmm", "share_of_atoms": 0.4, "formation_energy_eV_per_atom": -0.27, "structure_is_from": "OQMD"}, {"formula": "FePt", "space_group": "P4/mmm", "share_of_atoms": 0.2, "formation_energy_eV_per_atom": -0.341, "structure_is_from": "the Materials Project"}], "energy_above_that_mixture_meV_per_atom": 62}, "run_times": {"relaxation_and_ground_state": ["The learned potential PET-OMat, first guess at the structure, which DFT may not use (20 atoms): 13 s on 4 vCPUs (AMD EPYC).", "Our DFT code, r²SCAN single point (20 atoms, 36 k-points, spin-polarised): 23 s on 4 vCPUs (AMD EPYC).", "Our DFT code, r²SCAN single point, 41 runs: from 8 s (20 atoms, 144 k-points, light settings) to 75 s (40 atoms, 72 k-points, spin-polarised, light settings) on 16 vCPUs (AMD EPYC), summing to 23 min.", "Our DFT code, r²SCAN relaxation, 3 runs (spin-polarised): from 28 s (20 atoms, 140 k-points, 5 steps) to 61 s (40 atoms, 70 k-points, 6 steps) on 16 vCPUs (AMD EPYC), summing to 2.3 min.", "Our DFT code, r²SCAN single point with band energies, 2 runs (20 atoms, 320 k-points, bands at 117 k-points, spin-polarised): 50 to 66 s each on 16 vCPUs (AMD EPYC).", "Our DFT code, r²SCAN single point with density of states (20 atoms, 72 k-points, 576-point k-mesh for the density of states, spin-polarised): 37 s on 16 vCPUs (AMD EPYC).", "Our DFT code, r²SCAN+SOC single point with density of states (20 atoms, 72 k-points, 576-point k-mesh for the density of states): 2.1 min on 16 vCPUs (AMD EPYC).", "Together these used 7.9 vCPU-hours."]}}